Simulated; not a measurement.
{"formula": "Co4CuAl12", "space_group": "C2/m", "property": "orbital make-up of the electronic states", "method": {"name": "r²SCAN, with Löwdin's projections of the states", "program": "our DFT code", "known_error": "In our tests on 61 crystals, our DFT code and VASP agreed within 0.05 eV on a centre and 1 point on a share nine times in ten, but another choice of orbitals often changes a share by 10 to 60% of itself, and typically moves a centre by 0.1 eV, or by 0.3 for an early metal's d and 0.7 for a metal's p."}, "notes": ["Our DFT code projects the states on free atoms' orbitals, made orthogonal by Löwdin's method, and our own script averages over energy, so counts and shares are approximate.", "A shell's centre is the mean energy of the middle 80% of its filled states, over all its element's atoms, and its marks are the means around their 10% and 90% points. Its count includes its share of the bonds, so a formally empty shell has one too.", "Energies are from the Fermi level, and states are counted down to −12 eV, or −17 for Al 3p. A shell may have gaps between its marks, so its centre is a mean and needn't be a level. Weight in a distant band can pull a mark far out, and the centre too.", "Densities of states are of both spins, and are converged to about 5%, except beside narrow peaks and in dips. Those at the Fermi level are averaged over about 0.1 eV, so beside a steep edge they take in its tail.", "The rest of the states lies in shells that aren't named, such as most elements' outer s, or in no orbital, as between the atoms. Most metals' empty p shells aren't projected on, so their neighbours' counts and shares take in part of that weight.", "The remaining notes are on the crystal's structure and ground state.", "r²SCAN puts the magnetic metals Cr, Fe and Co too low in energy beside many of their compounds, so one that has been made can seem unstable, most of all where that element is among its competing phases."], "values": {"filled_shells": {"Co 3d": {"electrons_per_atom": 8.1, "centre_eV": -2.12, "lower_mark_eV": -3.8, "upper_mark_eV": -1.0}, "Cu 3d": {"electrons_per_atom": 9.7, "centre_eV": -4.06, "lower_mark_eV": -5.1, "upper_mark_eV": -2.5}, "Al 3p": {"electrons_per_atom": 2.2, "centre_eV": -4.42, "lower_mark_eV": -8.7, "upper_mark_eV": -1.3}}, "states_at_the_fermi_level_per_eV_per_atom": 0.24, "mean_states_per_eV_per_atom_in_ranges_from_the_fermi_level": {"−1.5 to 0 eV": 0.46, "−0.3 to 0 eV": 0.23, "0 to 0.3 eV": 0.27, "0 to 1.5 eV": 0.32}, "shares_at_the_fermi_level_percent": {"Co 3d": 43, "Al 3p": 40, "Cu 3d": 1, "the rest": 15}, "states_at_the_fermi_level_per_eV_per_atom_of_its_element": {"Co 3d": 0.44, "Cu 3d": 0.052, "Al 3p": 0.13}}, "structure": {"cell": {"a": 15.128, "b": 7.952, "c": 12.267, "beta": 108.17}, "sites": [["Co", "4i", 0.1004, 0, 0.5178], ["Co", "4i", 0.1028, 0, 0.8691], ["Co", "4i", 0.4078, 0, 0.5044], ["Co", "4i", 0.4132, 0, 0.1098], ["Co", "8j", 0.1823, 0.2818, 0.22], ["Cu", "2a", 0, 0, 0], ["Cu", "4i", 0.4114, 0, 0.7136], ["Al", "4h", 0, 0.2493, 0.5], ["Al", "4i", 0.02, 0, 0.6683], ["Al", "4i", 0.1619, 0, 0.2171], ["Al", "4i", 0.199, 0, 0.7304], ["Al", "4i", 0.2621, 0, 0.5425], ["Al", "4i", 0.2648, 0, 0.9639], ["Al", "4i", 0.4248, 0, 0.9124], ["Al", "4i", 0.4435, 0, 0.3248], ["Al", "8j", 0.0081, 0.2344, 0.173], ["Al", "8j", 0.129, 0.223, 0.3896], ["Al", "8j", 0.1306, 0.2085, 0.021], ["Al", "8j", 0.1796, 0.2841, 0.8376], ["Al", "8j", 0.1858, 0.2868, 0.6141]], "relaxed_in": "r²SCAN", "starting_structure": "a calculated one from the Materials Project"}, "ground_state": {"method": "r²SCAN", "program": "our DFT code", "energy_above_hull_meV_per_atom": 2, "magnetic_order": "none"}, "notes_on_the_results": {"notes": ["Within 1.5 eV of the Fermi level the density of states, per eV and atom and averaged over about 0.1 eV, is highest (0.82) at the lower end of that range. Within 1.5 eV of the Fermi level it is lowest (0.22) at −0.35 eV."]}, "run_times": {"this_property": ["Our DFT code, r²SCAN single point with density of states (51 atoms, 75 k-points, 600-point k-mesh for the density of states): 7.4 min on 16 vCPUs (Intel Xeon)."]}}